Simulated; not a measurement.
{"formula": "K2AgVS4", "space_group": "Fddd", "property": "lattice thermal conductivity", "of": {"temperature_K": 300}, "method": {"name": "harmonic phonons by finite displacements in r²SCAN+rVV10", "program": "Our DFT code for the forces and phonopy 4.13 for the interpolation, with our own scripts for the force constants and sums", "known_error": "In our tests of r²SCAN, 11 of 136 crystals with a measured structure had an imaginary mode, and in 7 crystals whose lowest mode was at 20i to 73i cm⁻¹, VASP's lay within 9 cm⁻¹ of it."}, "notes": ["The remaining notes are on the crystal's structure and ground state.", "r²SCAN+rVV10 puts Cu's and Ag's filled d levels too high, so such a compound's gap is typically 0.6 to 1.1 eV too narrow, and can close."], "caution": "Some of these results are doubtful; see the notes after them.", "structure": {"origin_choice": 2, "cell": {"a": 5.765, "b": 12.811, "c": 21.943}, "sites": [["K", "16g", 0.125, 0.125, 0.443], ["Ag", "8a", 0.125, 0.125, 0.125], ["V", "8b", 0.125, 0.125, 0.625], ["S", "32h", 0.0787, 0.2733, 0.9332]], "relaxed_in": "r²SCAN+rVV10", "starting_structure": "a measured one from the Crystallography Open Database"}, "values": {"conductivity_W_per_m_K": null}, "ground_state": {"method": "r²SCAN+rVV10", "program": "our DFT code", "energy_above_hull_meV_per_atom": 0, "magnetic_order": "none"}, "notes_on_the_results": {"notes": ["No conductivity was calculated, since the Boltzmann equation needs every phonon to be real.", "There are imaginary modes at 1 of the 5 wavevectors that were calculated. The lowest calculated mode is 19i cm⁻¹ at Γ. It has 60% of its kinetic energy on K and 39% on S. K moves furthest. So the crystal would probably distort at 0 K, unless zero-point motion prevents it. Heat can make such a structure stable, which harmonic phonons can't show."]}, "run_times": {"this_property": ["Our DFT code, r²SCAN+rVV10 single point, 60 runs: from 13 s (16 atoms, 96 k-points) to 45 s (32 atoms, 48 k-points) on 16 vCPUs (AMD EPYC), summing to 32 min.", "Our DFT code, r²SCAN DFPT permittivity and Born charges with their ground state (16 atoms, 48 k-points, further k-points of its own for the field's response): 17 s on 16 vCPUs (Intel Xeon).", "phonopy, phonon spectrum and thermal properties from given force constants (16 atoms): 6 s on 4 vCPUs (AMD EPYC).", "phonopy, phonon density of states from given force constants (16 atoms): 3 s on 4 vCPUs (AMD EPYC).", "Together these used 8.5 vCPU-hours."]}}